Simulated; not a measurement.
{"formula": "HfZr3Sn2", "space_group": "P-4m2", "property": "Bader charges", "method": {"name": "r²SCAN, with Bader's analysis of the density", "program": "our DFT code", "known_error": "In our tests on over 100 crystals, our DFT code's and VASP's mean charges of an element differed by 0.01 e in the median, and by about 0.3 e at most, in perchlorates, where our DFT code's match a calculation with all the electrons."}, "notes": ["Sites are numbered by element in the order of the structure's list, and are given only where an element's atoms differ by 0.05 e or more.", "A Bader charge is not an oxidation state: in a salt it's usually smaller, and in an alloy it also counts how the atoms share the space.", "Our own script averages the atoms' charges, and gives any maximum of the density on a bond between two like atoms of a non-metal or metalloid to those atoms.", "Electrons between the atoms, as in an electride, count as an atom's unless the density has a maximum there.", "The values leave out spin–orbit coupling."], "caution": "The crystal's structure or ground state is in some doubt; see the notes after the results.", "structure": {"cell": {"a": 4.143, "c": 7.998}, "sites": [["Hf", "1a", 0, 0, 0], ["Zr", "1b", 0.5, 0.5, 0], ["Zr", "2g", 0, 0.5, 0.3531], ["Sn", "2g", 0, 0.5, 0.7233]], "relaxed_in": "r²SCAN", "starting_structure": "a calculated one from the Alexandria database"}, "values": {"mean_charges_e": {"Hf": 0.47, "Zr": 1.06, "Sn": -1.83}, "charges_of_unlike_sites_e": {"Zr1": 0.68, "Zr2": 1.26}, "mean_basin_volumes_Å3": {"Hf": 19.9, "Zr": 18.1, "Sn": 31.5}}, "ground_state": {"method": "r²SCAN", "program": "our DFT code", "energy_above_hull_meV_per_atom": 61, "magnetic_order": "antiferromagnetic", "kind_of_order_is_decided_in_this_method": false}, "notes_on_the_results": {"notes": ["The remaining notes are on the crystal's structure and ground state.", "The magnetic order is undecided, since the lowest states are too close to rank with confidence. Only some starts reach its moments, and DFT often gives such a metal moments that the real one lacks, so this one's may not be real."]}, "run_times": {"this_property": ["Our DFT code, r²SCAN single point with Bader charges (12 atoms, 360 k-points, spin-polarised): 2.0 min on 16 vCPUs (AMD EPYC)."]}}